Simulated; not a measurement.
{"formula": "HfCoCuIn", "space_group": "F-43m", "property": "optical response and colour of a metal", "method": {"name": "r²SCAN", "program": "dft", "known_error": "In our tests on 21 metals, its reflectance near 633 nm missed the measured one by 4 percentage points in the median, but by 19 to 28 in copper, TiN and AuAl₂, and in an earlier test by 38 in VN."}, "notes": ["The spectrum is that of independent particles, without local fields or spin–orbit coupling. The free electrons' damping isn't calculated, but taken as 0.1 eV. The transitions between bands are smeared by 0.1 eV, and their lifetimes, which would smooth peaks and dips, are left out.", "A reflectance is a flat surface's at normal incidence, and the colour is that of its mirror reflection in daylight. They and ε are means over polarisations. The film is free-standing and has that mean ε, and the sunlight is AM1.5G. The sphere is far smaller than the wavelength, and a value for a range is a mean over photon energy. The dip is the lowest clear local minimum from 390 to 750 nm, and its place is only rough.", "The lowest plasmon is taken as the first energy at which ε₁ rises through zero with an ε₂ under 2, or under 5 if that zero is sharp. The strongest peak of energy loss can lie far higher. Over 8 eV ε₁ often grazes zero, so the plasmon can be many eV wide, and another zero could have counted. Its energy hasn't been tested against measurement.", "The remaining notes are on the crystal's structure and ground state.", "r²SCAN puts the magnetic metals Cr, Fe and Co too low in energy beside many of their compounds, so one that has been made can seem unstable, most of all where that element is among its competing phases.", "r²SCAN can give a metal moments that are too large, or that the real one lacks, and can choose the wrong order."], "caution": "Some of these results are doubtful; see the notes after them.", "values": {"unscreened_plasma_energy_of_free_electrons_eV": 2.27, "polarisation_of_plasmon_and_onset": "in the direction in which the crystal conducts best", "lowest_plasmon_eV": 14.01, "interband_onset_eV": null, "reflectance_percent": {"450 nm": 45, "550 nm": 41, "633 nm": 47, "650 nm": 48}, "permittivity_at_633_nm": {"ε1": 1.4, "ε2": 15}, "dip_in_reflectance": {"wavelength_nm": 390, "reflectance_percent": 39}, "interband_ε2": {"0.5 eV": 48, "0.75 eV": 45, "1 eV": 41, "1.25 eV": 41, "1.5 eV": 23, "2 eV": 15, "3 eV": 12, "5 eV": 12}, "colour_CIELAB": {"L*": 72, "a*": 4, "b*": -1, "C*": 5}, "sunlight_absorbed_by_an_opaque_piece_percent": 46, "daylight_through_a_10_nm_film_percent": 32, "width_of_hyperbolic_range_eV": null, "absorption_of_a_small_sphere_in_water_um2_per_um3": {"400 to 700 nm": 15, "700 to 1350 nm": 5.4}, "mean_interband_ε2_from_800_to_2500_nm": 40}, "structure": {"cell": {"a": 6.318}, "sites": [["Hf", "4a", 0, 0, 0], ["Co", "4c", 0.25, 0.25, 0.25], ["Cu", "4d", 0.75, 0.75, 0.75], ["In", "4b", 0.5, 0.5, 0.5]], "relaxed_in": "r²SCAN", "starting_structure": "a calculated one from the Open Quantum Materials Database"}, "ground_state": {"method": "r²SCAN", "program": "dft", "energy_above_hull_meV_per_atom": 39, "magnetic_order": "antiferromagnetic"}, "notes_on_the_results": {"notes": ["The free electrons' plasma energy is 2.27 eV (2.6 at 42° from c, 2.6 at 36° from b and 1.6 at 55° from a). The plasmon is given for light polarised in the direction in which the crystal conducts best. That polarisation's ε₁ first rises through zero at 0.49 eV, but with an ε₂ of 48 that is too damped to count as a plasmon. The lowest zero that is sharp, or has little loss, is the plasmon at 14.01 eV.", "Up to 8 eV, the mean ε₂ of the transitions between bands has a local peak of 16 at 4.4 eV. For light polarised in the direction in which the crystal conducts best, the ε₂ of the transitions between bands is already over 1 at 0.3 eV, the lowest energy that is looked at, so no onset is given. A clear window, in which it stays under 1 just above the plasmon, is looked for only where the plasmon lies under 5 eV.", "At 633 nm, depending on the polarisation, the reflectance runs from 45 to 49%, a contrast of 3 points by the unrounded values.", "The absorption of a small sphere of it in water has no strong, clear peak between 0.5 and 5 eV, but rises to 42 μm² per μm³ by 5 eV. The sphere's plasmon needs ε₁ near −3.5 and a small ε₂.", "From 1.75 eV to 1.94 eV, ε₁ is negative for one polarisation and positive for another, and that is the widest of several such stretches. But to count as hyperbolic it has to be larger in size than ε₂ in both, and no such range is 0.05 eV wide. Within that stretch it comes nearest at 1.80 eV, where ε is −1.1 + 17i at 38° from b and 1.1 + 16i at 55° from a.", "r²SCAN puts the filled d bands of Cu too high, so any transitions from them begin too low, in a true metal by some tenths of an eV. These are the figures of the magnetic order that is given, and can change much with that order. The plasma energy and colour can be far off if the moments are false. Its magnetic order, with its orbitals, has less symmetry than the structure, and so adds to any difference between polarisations. Domains, or warmth, would average that part out.", "The order of its spins splits polarisations that the structure makes alike, so its contrast between polarisations and any hyperbolic range may owe something to that order, and aren't given as values.", "The remaining notes are on the crystal's structure and ground state.", "In its magnetic order, a distortion strains the crystal by up to 0.3% and shifts atoms by up to 0.01 Å, which is averaged out in the structure that is given."]}, "run_times": {"this_property": ["r²SCAN single point with independent-particle optics (8 atoms, 864 k-points, 135 bands, k·p interpolation between the k-points, spin-polarised): 80 s on 16 vCPUs (AMD EPYC)."]}}